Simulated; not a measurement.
{"formula": "SrY2O4", "space_group": "Cmcm", "property": "surface energy and band edges", "of": {"face": "(0 0 1)", "terminations": ["SrO, with O at 1.57 Å beneath it as cut", "O, with Y at 0.40 Å beneath it as cut"]}, "method": {"name": "r²SCAN on a slab, with HSE06 for the band edges that are marked so", "program": "dft", "known_error": "In our tests on ten faces, ionisation energies were on average 0.4 eV off in HSE06 and 0.8 in r²SCAN, and up to 1.1 and 1.7 too low (MgO), and seven faces' affinities 0.3 and 0.4 eV off on average, and up to 0.9 and 1.2; the surface energy is untested."}, "notes": ["The band edges are the crystal's own, and leave out the face's states in the gap, which either side may hold.", "The cut breaks 16.0 Sr–O (2.68 to 3.05 Å) and 5.3 Y–O (2.20 Å) bonds per nm², for the two new faces together.", "The slab's two sides differ, so its energy and stress are their means, and any pair of numbers is in the order of the terminations.", "The slab is bare and stoichiometric. A learned potential (PET-OMat) chose its cut and starting positions, from which r²SCAN relaxed it, with its middle held. A reconstruction may have been missed.", "The remaining notes are on the crystal's structure and ground state.", "The gap in r²SCAN is typically 20 to 30% too narrow, by our tests."], "values": {"mean_surface_energy_J_per_m2": 1.14, "ionisation_energy_eV": [4.71, 5.47], "electron_affinity_eV": [1.04, 1.8], "ionisation_energy_hse06_eV": [5.45, 6.15], "electron_affinity_hse06_eV": [0.75, 1.45], "filled_surface_states_above_valence_top_eV": 0.32, "mean_tensile_surface_stress_averaged_over_directions_N_per_m": -1.2, "outer_atoms_move_out_from_slab_middle_A": [{"Sr": -0.2, "O": -0.11}, {"O": -0.1}]}, "structure": {"cell": {"a": 3.363, "b": 11.15, "c": 11.096}, "sites": [["Sr", "4c", 0, 0.1128, 0.25], ["Y", "8f", 0, 0.3669, 0.0727], ["O", "4a", 0, 0, 0], ["O", "4c", 0, 0.4545, 0.25], ["O", "8f", 0, 0.2645, 0.6087]], "relaxed_in": "r²SCAN", "starting_structure": "a calculated one from the Alexandria database", "slab": {"atoms": 28, "thickness_A": 22.2, "surface_cell": {"a": 3.36, "b": 5.82, "gamma": 73.2}}}, "ground_state": {"method": "r²SCAN", "program": "dft", "energy_above_hull_meV_per_atom": 32, "magnetic_order": "none"}, "notes_on_the_results": {"notes": ["The remaining notes are on the crystal's structure and ground state.", "The crystal lies 32 meV per atom above another structure of this formula, a measured one (COD 2002282) in space group Pnma."]}, "run_times": {"this_property": ["The learned potential PET-OMat, first guess at the structure, which DFT may not use (14 atoms): 6 s on 4 vCPUs (AMD EPYC).", "The learned potential PET-OMat, screening and relaxations of candidate slabs, 3 runs (at most 128 atoms): from 36 s (1 face) to 5.9 min (13 faces) on 16 vCPUs (Intel Xeon), summing to 7.4 min.", "r²SCAN relaxation in a fixed cell, 5 runs (cell with vacuum): from 18 s (28 atoms, 15 k-points, 5 steps) to 2.5 min (140 atoms, 4 k-points, 6 steps) on 16 vCPUs, summing to 5.3 min.", "r²SCAN relaxation in a fixed cell (14 atoms, 15 k-points, cell with vacuum, 5 steps): 15 s on 4 vCPUs (Intel Xeon).", "r²SCAN single point, 8 runs (cell with vacuum): from 8 s (28 atoms, 36 k-points) to 72 s (140 atoms, 4 k-points) on 16 vCPUs, summing to 3.8 min.", "r²SCAN single point, 5 runs (14 atoms): from 8 s (60 k-points) to 19 s (36 k-points, cell with vacuum) on 4 vCPUs (Intel Xeon), summing to 59 s.", "r²SCAN single point with band energies, 3 runs (cell with vacuum): from 39 s (28 atoms, 36 k-points, bands at 47 k-points) to 2.0 min (112 atoms, 6 k-points, bands at 14 k-points) on 16 vCPUs, summing to 3.9 min.", "r²SCAN single point with band energies, 2 runs (14 atoms, bands at 1 k-point): 8 s (24 k-points) and 9 s (48 k-points) on 4 vCPUs (AMD EPYC).", "HSE06 single point with band energies (14 atoms, 24 k-points, bands at 1 k-point): 19 s on 16 vCPUs (Intel Xeon).", "HSE06 single point, 3 runs (cell with vacuum): from 18 s (14 atoms, 16 k-points) to 3.8 min (98 atoms, 4 k-points) on 16 vCPUs, summing to 5.0 min.", "Together these used 6.9 vCPU-hours.", "These runs were for 3 cuts of its faces together."]}}